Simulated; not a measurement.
{"material": "YCu₅ on GaN(0001)", "family": "contacts to nitride semiconductors", "design": {"semiconductor": "GaN", "face": "(0001)", "contact": "YCu5"}, "name": "YCu₅ on GaN(0001)", "semiconductor": "GaN", "semiconductor_face": "(0001)", "contact": "YCu5", "contact_structure": "relaxed from COD 2106139", "contact_space_group": "P6/mmm", "spin": "none, so any magnetic order is left out", "terminating_element": null, "segregated_element": null, "method": "Periodic cells of alternating semiconductor and contact, each with two interfaces and its own orientation of the contact, which takes the strain. The learned potential PET-MAD chose each cell's endings and arrangement. Our DFT code then relaxed all but the semiconductor's middle in r²SCAN (PAW, 480 eV). A barrier joins r²SCAN's Fermi level to the bulk's HSE06 band edges through the electrostatic potential in that middle, with spin–orbit coupling in the valence edge. It is the named face's, and the interface energy is the mean of that face's and the opposite one's. The interface energy is against the bulk semiconductor and the strained contact, whose strain energy is the learned potential's, at the chemical potentials given, which are in the middle of any range that is left free, and against the pure element for any added atoms. That with no reservoir has each cell at the potentials that favour it least, of those that the two crystals allow. A relaxation has settled once its forces are under 0.12 eV/Å and the next step promises under 0.03 eV, or once they are under 0.35 eV/Å and two steps have gained under 0.03 eV.", "check_against_measurements": {"summary": "This method failed its comparison with measurements on such contacts. Against published electron barriers of 13 contacts on GaN and AlN, it was 1.16 eV off (root mean square), though studies of n-type and p-type layers differ by more than that among themselves. Within one study, the difference between two contacts was 1.00 eV off, which is worse than the 0.42 eV of predicting none. AlGaN₂, BN, most compounds and interface energies are unchecked. That comparison came before the search was made to favour stoichiometric faces, and a rerun of most of its cases was still worse than predicting none. The calculated gaps of GaN and AlN are 3.15 and 5.61 eV, against a measured 3.43 (Liu et al., MRS Proceedings) and 6.02 (Physical Review B 82, 075208, 2010). So these values are this method's, and aren't known to be a real contact's.", "properties": {}}, "notes": ["with one cell, the barrier is that of the arrangement found, and another search could give a different one", "on this polar face the barrier is rough, as the potential's slope in the semiconductor's middle is followed in a straight line to the face", "every interface is clean and at 0 K; the search lets the outer 3 to 4 Å of each crystal mix, which for a reactive metal can take up most or all of the contact, as that may be only 11 Å thick", "the search is short and can miss the lowest arrangement, and the barriers have no image lowering or band bending", "the k-mesh is shifted to leave out the zone's centre, so states at a band's very edge aren't sampled; a negative barrier means that the Fermi level lies in the band, and its size is rough", "VASP supplied the band edges' small steps from the k-mesh to the true extrema, and the spin–orbit shift", "in choosing the cells, any more or less N than a stoichiometric face has was priced at whichever end of the semiconductor's range of chemical potentials favours it least", "the search could add or remove outer atoms, so the element that meets the contact needn't be the one that usually ends this face"], "electron_barrier_eV": 1.23, "hole_barrier_eV": 1.93, "hse06_band_gap_eV": 3.15, "interface_energy_J_per_m2": 1.04, "interface_energy_with_no_reservoir_J_per_m2": 1.38, "values_are": "means over the cells", "cells_without_a_result": 0, "barrier_standard_error_eV": 0.27, "barrier_standard_error_is": "from the 0.27 eV by which such a contact's cells usually scatter", "chemical_potentials_against_the_elements_eV": {"Ga": -0.65, "N": -0.65, "Y": -0.6, "Cu": -0.12}, "cells": [{"contact_face": "(0001)", "contact_strains_percent": [-2.5, -2.5], "area_angstrom2": 61.6, "formula": "Cu49Ga61N62Y13", "electron_barrier_eV": 1.23, "hole_barrier_eV": 1.93, "interface_energy_J_per_m2": 1.04, "rough_electron_barrier_at_the_opposite_face_eV": 0.43, "depth_of_the_deepest_atom_whose_bonding_differs_from_the_bulks_angstrom": 5.2, "k_mesh": [4, 4, 1], "largest_force_eV_per_angstrom": 0.076, "relaxation_settled": true, "thickest_mixed_layer_angstrom": 0.6, "contact_atoms": 62, "contact_atoms_over_3.6_angstrom_from_the_semiconductors": 46, "structure_from_the_learned_potential": {"lattice_angstrom": [[-1.594, 8.284, 0.0], [-6.377, -5.523, 0.0], [2.492, 5.163, 38.311]], "species": ["Cu", "Cu", "Cu", "Cu", "Cu", "Cu", "Cu", "Cu", "Cu", "Cu", "Cu", "Cu", "Y", "Cu", "Y", "Y", "N", "N", "N", "N", "N", "N", "N", "Y", "Ga", "Ga", "Ga", "Ga", "Ga", "Ga", "N", "N", "N", "N", "N", "N", "N", "Ga", "Ga", "Ga", "Ga", "Ga", "Ga", "Ga", "N", "N", "N", "N", "N", "N", "N", "Ga", "Ga", "Ga", "Ga", "Ga", "Ga", "Ga", "N", "N", "N", "N", "N", "N", "N", "Ga", "Ga", "Ga", "Ga", "Ga", "Ga", "Ga", "N", "N", "N", "N", "N", "N", "N", "Ga", "Ga", "Ga", "Ga", "Ga", "Ga", "Ga", "N", "N", "N", "N", "N", "N", "N", "Ga", "Ga", "Ga", "Ga", "Ga", "Ga", "Ga", "N", "N", "N", "N", "N", "N", "N", "Ga", "Ga", "Ga", "Ga", "Ga", "Ga", "Ga", "N", "N", "Ga", "N", "Ga", "Ga", "N", "N", "Ga", "Ga", "Ga", "N", "N", "Ga", "N", "N", "N", "Ga", "Ga", "Ga", "N", "Ga", "Ga", "Ga", "N", "N", "Y", "Cu", "Y", "Cu", "Y", "Cu", "Cu", "Cu", "Cu", "Cu", "Cu", "Cu", "Cu", "Cu", "Cu", "Cu", "Cu", "Cu", "Y", "Y", "Y", "Cu", "Cu", "Cu", "Cu", "Cu", "Cu", "Cu", "Cu", "Cu", "Cu", "Cu", "Cu", "Cu", "Cu", "Cu", "Y", "Y", "Y", "Cu", "Cu", "Cu", "Cu", "Cu", "Cu"], "cartesian_positions_angstrom": [[-7.568, 1.962, -14.892], [-4.346, -1.742, -14.827], [-3.578, 0.666, -14.828], [-1.999, 5.197, -14.842], [-5.257, 2.435, -14.814], [-6.829, -2.125, -14.732], [-5.308, -4.014, -14.72], [-2.885, 2.972, -14.703], [-1.978, -1.247, -14.702], [-5.829, 0.029, -13.941], [-3.46, -0.614, -12.838], [-5.429, -2.315, -12.776], [-4.659, 4.553, -12.692], [-4.48, 1.737, -12.662], [-1.42, 1.389, -12.547], [-1.613, 6.44, -12.32], [-2.937, 0.169, -11.027], [-4.72, -3.016, -10.965], [-0.055, 0.003, -10.876], [-3.245, 5.492, -10.847], [-4.724, 2.774, -10.819], [-6.632, 0.16, -10.772], [-1.509, 2.756, -10.722], [-4.784, -0.872, -10.298], [-3.138, 1.903, -10.084], [-6.364, 1.953, -10.096], [-6.304, -3.72, -10.056], [-1.612, -0.905, -10.067], [-1.645, 4.554, -10.054], [-4.765, 4.566, -9.951], [-1.601, -0.92, -8.14], [-6.372, 1.865, -8.146], [-3.185, 1.83, -8.138], [-6.35, -3.687, -8.123], [-1.609, 4.599, -8.116], [-4.782, 4.602, -8.067], [-4.777, -0.924, -8.041], [-6.378, 0.007, -7.472], [-1.587, 2.754, -7.472], [-7.965, 2.761, -7.462], [-4.776, 2.742, -7.446], [-3.195, -0.002, -7.438], [-3.175, 5.531, -7.441], [-4.789, -2.744, -7.416], [-4.783, -2.768, -5.49], [-6.384, 0.009, -5.522], [-3.178, 0.005, -5.505], [-4.778, 2.756, -5.514], [-0.001, -0.002, -5.524], [-1.59, 2.76, -5.528], [-3.188, 5.526, -5.511], [-6.38, -3.685, -4.86], [-1.59, 4.602, -4.866], [-4.785, -0.913, -4.869], [-6.378, 1.841, -4.862], [-1.591, -0.919, -4.857], [-3.18, 1.844, -4.86], [-4.78, 4.599, -4.858], [-6.377, -3.682, -2.917], [-1.594, 4.602, -2.917], [-4.783, -0.92, -2.917], [-6.377, 1.841, -2.917], [-1.594, -0.92, -2.917], [-3.188, 1.841, -2.917], [-4.783, 4.602, -2.917], [-4.783, -2.761, -2.277], [-6.377, 0.0, -2.277], [-3.188, 0.0, -2.277], [-4.783, 2.761, -2.277], [0.0, 0.0, -2.277], [-1.594, 2.761, -2.277], [-3.188, 5.522, -2.277], [-4.783, -2.761, -0.32], [-6.377, 0.0, -0.32], [-3.188, 0.0, -0.32], [-4.783, 2.761, -0.32], [0.0, 0.0, -0.32], [-1.594, 2.761, -0.32], [-3.188, 5.522, -0.32], [-6.377, -3.682, 0.32], [-1.594, 4.602, 0.32], [-4.783, -0.92, 0.32], [-6.377, 1.841, 0.32], [-1.594, -0.92, 0.32], [-3.188, 1.841, 0.32], [-4.783, 4.602, 0.32], [-6.377, -3.682, 2.277], [-1.594, 4.602, 2.277], [-4.783, -0.92, 2.277], [-6.377, 1.841, 2.277], [-1.594, -0.92, 2.277], [-3.188, 1.841, 2.277], [-4.783, 4.602, 2.277], [-4.783, -2.761, 2.917], [-6.377, 0.0, 2.917], [-3.188, 0.0, 2.917], [-4.783, 2.761, 2.917], [0.0, 0.0, 2.917], [-1.594, 2.761, 2.917], [-3.188, 5.522, 2.917], [-4.805, -2.786, 4.891], [-6.356, 0.005, 4.862], [-3.182, 0.008, 4.886], [-4.767, 2.742, 4.887], [-0.003, 0.01, 4.893], [-1.598, 2.782, 4.896], [-3.225, 5.53, 4.856], [-6.41, -3.674, 5.574], [-1.606, 4.634, 5.519], [-4.76, -0.944, 5.477], [-6.373, 1.851, 5.491], [-1.597, -0.913, 5.5], [-3.163, 1.843, 5.556], [-4.807, 4.576, 5.489], [-6.384, 1.755, 7.471], [-1.596, -1.024, 7.48], [-6.525, -0.158, 7.716], [-3.148, 1.767, 7.527], [-4.759, -2.83, 8.145], [-3.005, 5.344, 7.717], [-6.395, -3.744, 7.561], [-4.817, -0.996, 7.457], [-4.77, 2.66, 8.124], [-3.209, -0.11, 8.149], [-1.6, 8.179, 8.152], [-4.739, 4.518, 7.474], [-1.551, 4.501, 8.729], [-1.599, 2.51, 8.526], [-1.611, 8.07, 10.077], [-4.75, 2.66, 10.064], [-3.189, -0.117, 10.099], [-4.61, -1.115, 10.965], [-4.904, 4.43, 10.892], [-1.521, 4.709, 10.631], [-3.227, 5.411, 11.122], [-3.116, 1.785, 10.784], [-1.607, -0.919, 10.958], [-6.366, 1.935, 10.927], [-4.754, -2.821, 10.062], [-6.247, -0.01, 11.262], [-6.429, -3.783, 11.268], [-4.597, -2.255, 13.257], [-5.397, 0.53, 13.358], [-5.822, 3.528, 13.123], [-3.388, 5.345, 13.369], [-7.891, 2.193, 13.25], [-2.784, 2.358, 13.155], [-2.306, -0.031, 13.201], [-0.321, 1.7, 14.281], [-3.53, -1.108, 15.235], [-5.932, -1.618, 15.283], [-1.897, 3.476, 15.216], [-5.909, 4.832, 15.311], [-4.296, 3.011, 15.156], [-7.525, 0.269, 15.307], [-2.725, 7.648, 15.341], [-6.687, 2.556, 15.31], [-2.714, 1.189, 15.306], [-3.52, 5.33, 17.298], [-5.112, 0.712, 17.286], [-6.702, -3.891, 17.415], [-7.248, -1.134, 17.331], [-2.475, -0.201, 17.359], [-5.612, 3.464, 17.347], [-3.0, 2.578, 17.322], [-4.571, -2.042, 17.345], [-7.76, 1.645, 17.371], [-1.924, 3.478, 19.393], [-3.527, -1.114, 19.405], [-6.692, 2.552, 19.407], [-7.493, 0.253, 19.391], [-2.728, 1.187, 19.395], [-5.908, 4.85, 19.408], [-4.309, 3.01, 19.401], [-5.912, -1.583, 19.392], [-2.718, 7.626, 19.399], [-3.53, 5.327, 21.408], [-5.105, 0.706, 21.667], [-6.692, -3.892, 21.623], [-7.229, -1.122, 21.447], [-2.437, -0.158, 21.428], [-5.631, 3.428, 21.46], [-2.979, 2.558, 21.456], [-4.622, -2.041, 21.429], [-7.754, 1.641, 21.43]]}, "structure_relaxed_in_r2scan": {"lattice_angstrom": [[-1.594, 8.284, 0.0], [-6.377, -5.523, 0.0], [2.486, 5.13, 38.321]], "species": ["Cu", "Cu", "Cu", "Cu", "Cu", "Cu", "Cu", "Cu", "Cu", "Cu", "Cu", "Cu", "Y", "Cu", "Y", "Y", "N", "N", "N", "N", "N", "N", "N", "Y", "Ga", "Ga", "Ga", "Ga", "Ga", "Ga", "N", "N", "N", "N", "N", "N", "N", "Ga", "Ga", "Ga", "Ga", "Ga", "Ga", "Ga", "N", "N", "N", "N", "N", "N", "N", "Ga", "Ga", "Ga", "Ga", "Ga", "Ga", "Ga", "N", "N", "N", "N", "N", "N", "N", "Ga", "Ga", "Ga", "Ga", "Ga", "Ga", "Ga", "N", "N", "N", "N", "N", "N", "N", "Ga", "Ga", "Ga", "Ga", "Ga", "Ga", "Ga", "N", "N", "N", "N", "N", "N", "N", "Ga", "Ga", "Ga", "Ga", "Ga", "Ga", "Ga", "N", "N", "N", "N", "N", "N", "N", "Ga", "Ga", "Ga", "Ga", "Ga", "Ga", "Ga", "N", "N", "Ga", "N", "Ga", "Ga", "N", "N", "Ga", "Ga", "Ga", "N", "N", "Ga", "N", "N", "N", "Ga", "Ga", "Ga", "N", "Ga", "Ga", "Ga", "N", "N", "Y", "Cu", "Y", "Cu", "Y", "Cu", "Cu", "Cu", "Cu", "Cu", "Cu", "Cu", "Cu", "Cu", "Cu", "Cu", "Cu", "Cu", "Y", "Y", "Y", "Cu", "Cu", "Cu", "Cu", "Cu", "Cu", "Cu", "Cu", "Cu", "Cu", "Cu", "Cu", "Cu", "Cu", "Cu", "Y", "Y", "Y", "Cu", "Cu", "Cu", "Cu", "Cu", "Cu"], "cartesian_positions_angstrom": [[-7.564, 1.984, -14.889], [-4.327, -1.731, -14.832], [-3.565, 0.69, -14.831], [-2.016, 5.201, -14.844], [-5.254, 2.448, -14.84], [-6.821, -2.115, -14.734], [-5.301, -4.0, -14.73], [-2.891, 2.996, -14.685], [-1.968, -1.212, -14.708], [-5.803, 0.033, -13.913], [-3.448, -0.605, -12.832], [-5.401, -2.322, -12.781], [-4.639, 4.573, -12.75], [-4.443, 1.77, -12.69], [-1.408, 1.417, -12.572], [-1.617, 6.442, -12.339], [-2.927, 0.174, -10.989], [-4.732, -3.018, -10.922], [-0.055, -0.0, -10.843], [-3.255, 5.496, -10.819], [-4.722, 2.753, -10.806], [-6.655, 0.174, -10.749], [-1.505, 2.768, -10.697], [-4.801, -0.861, -10.342], [-3.128, 1.899, -10.085], [-6.373, 1.958, -10.096], [-6.311, -3.724, -10.055], [-1.612, -0.909, -10.066], [-1.661, 4.565, -10.052], [-4.778, 4.552, -9.978], [-1.601, -0.923, -8.119], [-6.375, 1.866, -8.127], [-3.187, 1.831, -8.12], [-6.358, -3.689, -8.104], [-1.612, 4.598, -8.097], [-4.783, 4.599, -8.072], [-4.782, -0.922, -8.055], [-6.379, 0.007, -7.483], [-1.589, 2.753, -7.474], [-7.969, 2.759, -7.462], [-4.778, 2.746, -7.451], [-3.199, -0.004, -7.449], [-3.183, 5.527, -7.447], [-4.788, -2.746, -7.434], [-4.783, -2.767, -5.491], [-6.384, 0.007, -5.519], [-3.182, 0.003, -5.501], [-4.78, 2.757, -5.507], [-0.002, -0.003, -5.514], [-1.591, 2.76, -5.518], [-3.191, 5.524, -5.505], [-6.379, -3.685, -4.865], [-1.592, 4.602, -4.871], [-4.787, -0.916, -4.873], [-6.379, 1.839, -4.866], [-1.594, -0.92, -4.862], [-3.183, 1.841, -4.864], [-4.783, 4.599, -4.863], [-6.377, -3.682, -2.917], [-1.594, 4.602, -2.917], [-4.783, -0.92, -2.917], [-6.377, 1.841, -2.917], [-1.594, -0.92, -2.917], [-3.188, 1.841, -2.917], [-4.783, 4.602, -2.917], [-4.783, -2.761, -2.277], [-6.377, 0.0, -2.277], [-3.188, 0.0, -2.277], [-4.783, 2.761, -2.277], [0.0, 0.0, -2.277], [-1.594, 2.761, -2.277], [-3.188, 5.522, -2.277], [-4.783, -2.761, -0.32], [-6.377, 0.0, -0.32], [-3.188, 0.0, -0.32], [-4.783, 2.761, -0.32], [0.0, 0.0, -0.32], [-1.594, 2.761, -0.32], [-3.188, 5.522, -0.32], [-6.377, -3.682, 0.32], [-1.594, 4.602, 0.32], [-4.783, -0.92, 0.32], [-6.377, 1.841, 0.32], [-1.594, -0.92, 0.32], [-3.188, 1.841, 0.32], [-4.783, 4.602, 0.32], [-6.377, -3.682, 2.277], [-1.594, 4.602, 2.277], [-4.783, -0.92, 2.277], [-6.377, 1.841, 2.277], [-1.594, -0.92, 2.277], [-3.188, 1.841, 2.277], [-4.783, 4.602, 2.277], [-4.783, -2.761, 2.917], [-6.377, 0.0, 2.917], [-3.188, 0.0, 2.917], [-4.783, 2.761, 2.917], [0.0, 0.0, 2.917], [-1.594, 2.761, 2.917], [-3.188, 5.522, 2.917], [-4.799, -2.783, 4.88], [-6.348, 0.01, 4.839], [-3.178, 0.008, 4.876], [-4.767, 2.749, 4.876], [-0.0, 0.009, 4.882], [-1.593, 2.781, 4.88], [-3.222, 5.535, 4.834], [-6.408, -3.674, 5.574], [-1.602, 4.64, 5.554], [-4.762, -0.938, 5.48], [-6.37, 1.848, 5.496], [-1.593, -0.921, 5.506], [-3.161, 1.846, 5.552], [-4.794, 4.583, 5.497], [-6.384, 1.754, 7.468], [-1.589, -1.025, 7.479], [-6.544, -0.168, 7.73], [-3.155, 1.772, 7.508], [-4.756, -2.819, 8.153], [-2.976, 5.333, 7.752], [-6.387, -3.735, 7.547], [-4.82, -0.988, 7.449], [-4.771, 2.667, 8.136], [-3.206, -0.102, 8.148], [-1.595, 8.193, 8.163], [-4.727, 4.526, 7.473], [-1.528, 4.509, 8.819], [-1.605, 2.506, 8.535], [-1.592, 8.095, 10.086], [-4.733, 2.706, 10.068], [-3.176, -0.09, 10.085], [-4.579, -1.071, 10.99], [-4.924, 4.471, 10.932], [-1.504, 4.869, 10.674], [-3.236, 5.462, 11.138], [-3.078, 1.82, 10.732], [-1.601, -0.873, 10.982], [-6.339, 2.011, 10.982], [-4.771, -2.782, 10.065], [-6.22, 0.052, 11.297], [-6.432, -3.75, 11.281], [-4.464, -2.184, 13.241], [-5.4, 0.563, 13.403], [-5.866, 3.566, 13.116], [-3.367, 5.312, 13.376], [-7.928, 2.193, 13.229], [-2.713, 2.337, 13.142], [-2.405, -0.104, 13.2], [-0.334, 1.692, 14.3], [-3.538, -1.104, 15.281], [-5.925, -1.62, 15.28], [-1.892, 3.463, 15.205], [-5.902, 4.837, 15.301], [-4.303, 2.994, 15.16], [-7.537, 0.262, 15.301], [-2.734, 7.642, 15.347], [-6.702, 2.556, 15.305], [-2.726, 1.178, 15.318], [-3.528, 5.31, 17.283], [-5.12, 0.712, 17.366], [-6.71, -3.904, 17.399], [-7.254, -1.135, 17.328], [-2.476, -0.207, 17.368], [-5.619, 3.46, 17.33], [-2.994, 2.569, 17.321], [-4.576, -2.058, 17.346], [-7.762, 1.626, 17.357], [-1.927, 3.478, 19.399], [-3.516, -1.132, 19.403], [-6.684, 2.536, 19.395], [-7.497, 0.244, 19.392], [-2.702, 1.187, 19.398], [-5.911, 4.835, 19.403], [-4.305, 3.001, 19.397], [-5.912, -1.598, 19.388], [-2.707, 7.617, 19.397], [-3.531, 5.307, 21.407], [-5.118, 0.68, 21.603], [-6.702, -3.897, 21.519], [-7.236, -1.136, 21.459], [-2.448, -0.182, 21.425], [-5.634, 3.403, 21.462], [-2.992, 2.545, 21.475], [-4.607, -2.061, 21.429], [-7.748, 1.635, 21.443]]}}], "notes_on_the_results": {"notes": ["the search could add or remove atoms at the chemical potentials given, as if from a reservoir, and the interface energy includes what that gained; had the two crystals been their only source, with pure elements left over, the same cells would give 1.38 J/m², or less if those elements reacted in turn"]}, "run_times": ["structure search with the learned potential PET-MAD (185 atoms): 923 s on 16 vCPUs (AMD EPYC).", "r²SCAN relaxation in our DFT code (185 atoms): 508 s on 16 vCPUs (AMD EPYC).", "r²SCAN single point in our DFT code (185 atoms): 1,962 s on 16 vCPUs (AMD EPYC)."]}